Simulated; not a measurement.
{"formula": "W3Te4Se2", "space_group": "P3m1", "property": "spontaneous polarisation and its reversal", "method": {"name": "r²SCAN+rVV10, with a search for a non-polar structure from which the Berry phase could be followed, at 0 K", "program": "The DFT code, with our own scripts for that search", "known_error": "In our tests on eight crystals a second program repeated the reference's energy within about 4 meV per atom, but those references all had sound paths to their crystals, and lay less than 200 meV per atom above them."}, "notes": ["The reference was relaxed with its symmetry held, and is given with its own axes, origin and order of sites.", "References were sought only in the crystal's primitive cell. An antipolar order that needs a larger cell wasn't tried, and could lie far lower, even below the crystal.", "The values leave out spin–orbit coupling.", "The remaining notes are on the crystal's structure and ground state.", "The ground state's two gaps alone don't show whether spin–orbit coupling has inverted the bands.", "With spin–orbit coupling a gap in r²SCAN+rVV10 is usually too narrow, unless the bands are inverted, so it needn't be nearer the real one than the gap without."], "caution": "Some of these results are doubtful; see the notes after them.", "structure": {"cell": {"a": 3.451, "c": 21.485}, "sites": [["W", "1a", 0, 0, 0], ["W", "1a", 0, 0, 0.348], ["W", "1b", "1/3", "2/3", 0.6652], ["Te", "1a", 0, 0, 0.5798], ["Te", "1a", 0, 0, 0.7506], ["Te", "1b", "1/3", "2/3", 0.0853], ["Te", "1b", "1/3", "2/3", 0.9146], ["Se", "1b", "1/3", "2/3", 0.2729], ["Se", "1b", "1/3", "2/3", 0.4232]], "relaxed_in": "r²SCAN+rVV10", "starting_structure": "a calculated one from the Alexandria database"}, "values": {"spontaneous_polarisation_μC_per_cm2": null, "switching_barrier_upper_bound_meV_per_atom": null, "polar_well_depth_upper_bound_meV_per_atom": null, "ideal_switching_field_upper_bound_MV_per_cm": null, "reference_energy_above_the_crystal_meV_per_atom": 70.1, "reference_structure": {"space_group": "R-3m", "cell": {"a": 3.482, "c": 61.727}, "sites": [["W", "3a", 0, 0, 0], ["W", "6c", 0, 0, 0.2247], ["Te", "6c", 0, 0, 0.0792], ["Te", "6c", 0, 0, 0.1382], ["Se", "6c", 0, 0, 0.3076]]}}, "ground_state": {"method": "r²SCAN+rVV10", "program": "dft", "energy_above_hull_meV_per_atom": 61, "magnetic_order": "none"}, "notes_on_the_results": {"notes": ["No polarisation or barrier is given. The reference is a non-polar structure halfway to the reversed crystal, but it has no gap, or one under 0.15 eV, in r²SCAN+rVV10 (whose gaps are usually too narrow). Each atom is taken straight to a nearby place of its kind in the reversed copy, so routes on which a group turns far, and most on which layers slide, aren't tried.", "With no path to it, a reference this high says little of how firmly the crystal is polar, and no depth is given for the polar well.", "The remaining notes are on the crystal's structure and ground state.", "In r²SCAN+rVV10, a gap as narrow as this crystal's is often half the real one, or less."]}, "run_times": {"this_property": ["r²SCAN+rVV10 relaxation, 3 runs (9 atoms): from 21 s (108 k-points, 11 steps) to 29 s (448 k-points, 3 steps) on 16 vCPUs, summing to 72 s."]}}